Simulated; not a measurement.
{"material": "amorphous SiO₂/largely crystalline HfO₂ with an oxide layer of 75% Sr and 25% Ga", "family": "dipole layers between amorphous silica and largely crystalline hafnia", "design": {"dopant": "Sr", "codopant": "Ga", "share": 25}, "added_cations_1e14_per_cm2": {"Ga": 1.81, "Sr": 5.44}, "method": "Learned potentials made this structure. NEP89 quenched the two films, and PET-MAD relaxed them, and then, with every mass set to 25 u, melted the middle of the stack at 5000 K, held it at 3200 K for 4.5 ps, cooled it to 1400 K in 9 ps and then to 100 K, and relaxed it. r²SCAN at 500 eV (PAW, Γ point, dipole correction) then relaxed it for up to 12 steps, towards 0.12 eV/Å. Atoms tagged 0 stayed where the potentials put them, and those tagged 2 moved as one body. The undoped stacks' and crystalline oxides' values were calculated beforehand in the DFT code, with the same PAW files. A threshold shift is the vacuum step of a blank, which is the same stack with a layer of HfO₂, less this stack's.", "check_against_measurements": "This method missed its check: for six elements, differences between mean shifts were 0.32 V off, where 0.25 was allowed and predicting no change gives 0.44. That supports a large change's direction, and not its size. The other quantities are unchecked. No measured shift was compared for Ga. Measured with Sr alone, in other stacks: the most negative of five caps of unknown dose (Kirsch et al., Applied Physics Letters, 2008), whose shifts were 0.25 to 0.6 V in size (Sivasubramani et al., VLSI Symposium 2007).", "limits": "There is no silicon channel, gate metal or fixed charge, and the layer was put at the interface by hand. The potentials have no explicit long-range electrostatics. PET-MAD's energies favour large dipoles more than r²SCAN's do, so it probably exaggerates differences between layers. The slab's free faces can set its gap. The melt's height is fixed by an assumed volume for each oxide, which the added thickness mostly repeats.", "note": "This is one small glass. Its step scatters from glass to glass by 0.6 to 1.2 V, depending on the layer, so only the mean of many is a prediction. A state's shares are as the DFT code divides it among the atoms, and another division would give other shares.", "zero_of_the_shifts": "The blank only adds HfO₂ to HfO₂, which should shift nothing, yet its vacuum step lies 0.26 ± 0.05 V from that of the stack with no layer, for an unknown cause. So the zero of these shifts is unsure by about that much, and those from the blank were mostly more negative than the measured ones.", "threshold_shift_of_all_cells_V": {"mean": -0.777, "standard_error": 0.074, "cells": 128, "mean_from_the_stack_with_no_layer": -0.512}, "r2SCAN": {"vacuum_step_hafnia_less_silica_eV": -0.613, "slab_gap_eV": 4.216, "highest_filled_state_shares": {"O": 0.95, "Si": 0.0, "Hf": 0.04, "Ga": 0.0, "Sr": 0.01}, "lowest_empty_state_shares": {"O": 0.64, "Si": 0.14, "Hf": 0.06, "Ga": 0.06, "Sr": 0.1}, "threshold_shift_V": -1.031, "largest_force_left_eV_per_angstrom": 0.053, "dopants": {"Ga": {"effective_coordination_number": 3.96, "oxygen_bond_angstrom": 1.841, "share_of_its_oxygens_on_Si": 0.86, "share_of_its_oxygens_on_Hf": 0.14}, "Sr": {"effective_coordination_number": 4.94, "oxygen_bond_angstrom": 2.511, "share_of_its_oxygens_on_Si": 0.36, "share_of_its_oxygens_on_Hf": 0.72}}, "Si_O_Si_bridges": 41, "oxygens_on_one_Si": 14, "O_O_bonds": 0}, "structure_from_the_learned_potentials": {"cell_angstrom": [10.5, 10.5, 29.0], "elements": "O O O O O O Si Si Si O O O Si O Si Si Si Si O O O O O Si O O O Si O O Si O O O Si O O O Si O O Si O O O O O Si Si O Si O O O O O Si O O Si O Si O Si Si Si O O Si O O O O Hf Hf O Hf Hf O O Hf O O O Hf O O O O O O O Hf O Hf O O O O O Hf Hf O O O Hf Hf Hf O Hf O Hf O O O Hf O Hf O O O O O Hf O O O O O Hf O O Hf O Hf O O O Hf O O Hf Hf O Ga Sr O O Sr Sr Ga O O Sr Sr O O O O O Sr", "tags": "11001100000011010001100001110101101101101100000100001011100001010101011112222112122221212122212121222122211211112112121221211112221211111111221211111111111111111", "positions_angstrom": [[6.812, 8.627, 17.426], [5.56, 6.004, 9.569], [2.245, 6.961, 6.008], [9.739, 0.756, 5.221], [0.78, 1.255, 11.26], [7.045, 9.89, 10.215], [4.377, 3.445, 6.789], [8.325, 4.834, 6.569], [2.793, 5.748, 6.936], [3.972, 4.904, 6.157], [1.731, 2.239, 8.859], [9.006, 8.667, 5.549], [4.415, 1.772, 11.539], [4.22, 1.216, 13.048], [6.05, 4.673, 8.797], [7.85, 0.062, 11.494], [5.438, 9.182, 6.625], [8.047, 7.608, 6.346], [8.058, 1.578, 6.992], [3.012, 2.508, 11.109], [4.965, 5.667, 12.84], [2.16, 9.079, 7.758], [0.265, 2.458, 6.798], [9.608, 6.411, 8.58], [4.755, 3.789, 8.349], [7.056, 3.732, 9.616], [3.287, 5.36, 10.781], [0.445, 10.15, 11.3], [3.973, 8.956, 5.95], [9.627, 3.427, 14.354], [6.451, 1.424, 6.869], [8.021, 1.61, 11.048], [9.99, 5.518, 12.738], [10.213, 9.863, 7.428], [9.756, 4.757, 11.298], [0.507, 3.751, 10.873], [1.187, 9.284, 5.35], [3.888, 7.926, 10.435], [7.238, 3.017, 11.028], [9.506, 5.06, 7.682], [9.532, 5.911, 10.145], [5.87, 8.647, 16.075], [5.422, 9.258, 8.268], [1.712, 4.614, 7.408], [3.032, 2.526, 6.675], [6.487, 8.022, 6.219], [5.645, 2.652, 6.157], [3.952, 6.461, 9.77], [9.346, 2.083, 6.131], [3.34, 6.514, 8.248], [2.411, 8.58, 6.222], [6.914, 4.845, 7.416], [6.77, 7.887, 14.973], [8.411, 7.38, 7.955], [9.366, 9.943, 11.719], [7.024, 10.307, 12.844], [1.519, 2.49, 10.455], [0.404, 7.352, 8.351], [8.251, 6.157, 5.632], [1.647, 2.975, 7.43], [6.047, 0.08, 6.066], [3.404, 5.447, 12.474], [5.942, 1.275, 8.402], [9.256, 4.954, 14.204], [10.173, 9.781, 5.807], [5.749, 10.448, 9.35], [8.738, 3.546, 5.648], [4.701, 0.524, 10.488], [0.667, 8.96, 8.372], [8.34, 4.029, 11.688], [0.592, 9.548, 9.833], [5.728, 2.779, 11.61], [8.797, 6.936, 18.152], [2.097, 4.471, 22.247], [9.094, 4.465, 22.253], [0.345, 0.329, 21.955], [0.35, 7.054, 23.348], [7.403, 8.375, 19.382], [1.421, 1.824, 19.155], [7.348, 5.58, 21.968], [8.238, 6.94, 16.092], [7.348, 0.331, 21.962], [5.6, 5.911, 23.779], [0.33, 3.051, 21.764], [3.846, 1.801, 23.348], [9.084, 9.4, 20.039], [2.095, 0.661, 23.765], [4.194, 8.126, 18.996], [5.594, 3.099, 23.732], [9.888, 0.459, 17.633], [2.105, 8.354, 23.711], [3.864, 8.303, 21.76], [0.342, 1.803, 23.347], [0.99, 8.971, 18.093], [3.855, 7.056, 23.347], [9.258, 4.808, 20.206], [9.101, 8.352, 23.725], [0.118, 0.787, 14.997], [2.101, 5.914, 23.771], [2.089, 3.101, 23.714], [5.601, 9.716, 22.243], [0.155, 9.803, 16.197], [9.097, 0.656, 23.773], [3.85, 0.331, 21.953], [5.605, 8.353, 23.723], [7.137, 1.62, 19.81], [5.198, 1.365, 17.024], [5.6, 4.465, 22.256], [1.815, 8.788, 15.546], [3.364, 3.084, 19.199], [1.746, 4.315, 19.96], [4.822, 6.338, 18.289], [5.592, 0.656, 23.771], [9.192, 1.653, 19.928], [2.1, 9.896, 20.18], [7.344, 1.802, 23.355], [6.868, 3.436, 19.214], [9.096, 9.715, 22.246], [2.729, 6.47, 17.768], [9.103, 5.909, 23.777], [3.854, 3.052, 21.767], [4.728, 1.53, 19.452], [3.852, 5.578, 21.963], [7.882, 5.031, 18.671], [6.147, 2.358, 15.67], [4.443, 4.724, 19.32], [7.719, 5.499, 14.347], [9.088, 3.099, 23.731], [7.342, 3.049, 21.77], [2.099, 9.72, 22.24], [9.334, 8.519, 15.548], [0.347, 5.577, 21.962], [4.005, 10.035, 19.565], [5.49, 10.164, 15.524], [10.479, 3.232, 19.521], [6.535, 6.597, 19.536], [9.415, 3.846, 17.882], [6.944, 1.004, 17.97], [2.803, 8.362, 17.2], [6.017, 9.807, 20.105], [0.344, 8.302, 21.762], [7.353, 7.056, 23.354], [0.239, 0.056, 19.35], [7.354, 8.3, 21.765], [5.337, 10.375, 13.638], [5.379, 4.466, 14.94], [2.815, 4.269, 13.382], [9.902, 5.932, 15.353], [6.513, 7.328, 12.614], [1.326, 2.428, 13.799], [3.155, 8.418, 12.05], [4.604, 8.836, 13.046], [3.795, 2.823, 17.292], [0.61, 7.521, 13.881], [8.64, 2.078, 16.183], [2.549, 6.833, 12.771], [3.752, 10.274, 17.599], [1.495, 9.364, 12.246], [4.605, 7.676, 16.38], [6.576, 5.633, 17.071], [0.664, 6.743, 19.471]]}, "structure_after_r2SCAN": {"cell_angstrom": [10.5, 10.5, 29.0], "elements": "O O O O O O Si Si Si O O O Si O Si Si Si Si O O O O O Si O O O Si O O Si O O O Si O O O Si O O Si O O O O O Si Si O Si O O O O O Si O O Si O Si O Si Si Si O O Si O O O O Hf Hf O Hf Hf O O Hf O O O Hf O O O O O O O Hf O Hf O O O O O Hf Hf O O O Hf Hf Hf O Hf O Hf O O O Hf O Hf O O O O O Hf O O O O O Hf O O Hf O Hf O O O Hf O O Hf Hf O Ga Sr O O Sr Sr Ga O O Sr Sr O O O O O Sr", "tags": "11001100000011010001100001110101101101101100000100001011100001010101011112222112122221212122212121222122211211112112121221211112221211111111221211111111111111111", "positions_angstrom": [[6.902, 8.634, 17.177], [5.584, 6.031, 9.525], [2.245, 6.961, 6.008], [9.739, 0.756, 5.221], [0.843, 1.281, 11.249], [7.052, 9.896, 10.214], [4.377, 3.445, 6.789], [8.325, 4.834, 6.569], [2.793, 5.748, 6.936], [3.972, 4.904, 6.157], [1.731, 2.239, 8.859], [9.006, 8.667, 5.549], [4.438, 1.81, 11.494], [4.204, 1.266, 12.998], [6.05, 4.673, 8.797], [7.92, 0.128, 11.43], [5.438, 9.182, 6.625], [8.047, 7.608, 6.346], [8.058, 1.578, 6.992], [3.058, 2.576, 11.062], [5.129, 5.736, 12.653], [2.16, 9.079, 7.758], [0.265, 2.458, 6.798], [9.608, 6.411, 8.58], [4.755, 3.789, 8.349], [7.087, 3.773, 9.607], [3.316, 5.398, 10.739], [0.497, 10.186, 11.285], [3.973, 8.956, 5.95], [9.862, 3.479, 14.256], [6.451, 1.424, 6.869], [8.109, 1.638, 10.88], [10.091, 5.56, 12.658], [10.213, 9.863, 7.428], [9.8, 4.76, 11.268], [0.548, 3.785, 10.81], [1.187, 9.284, 5.35], [3.937, 7.969, 10.375], [7.301, 3.024, 10.994], [9.506, 5.06, 7.682], [9.516, 5.924, 10.135], [5.956, 8.663, 15.839], [5.422, 9.258, 8.268], [1.712, 4.614, 7.408], [3.032, 2.526, 6.675], [6.487, 8.022, 6.219], [5.645, 2.652, 6.157], [3.987, 6.498, 9.742], [9.346, 2.083, 6.131], [3.34, 6.514, 8.248], [2.411, 8.58, 6.222], [6.914, 4.845, 7.416], [6.861, 7.92, 14.733], [8.411, 7.38, 7.955], [9.409, 9.967, 11.665], [7.117, 10.513, 12.801], [1.552, 2.517, 10.447], [0.404, 7.352, 8.351], [8.251, 6.157, 5.632], [1.647, 2.975, 7.43], [6.047, 0.08, 6.066], [3.549, 5.511, 12.409], [5.942, 1.275, 8.402], [9.421, 4.986, 14.145], [10.173, 9.781, 5.807], [5.75, 10.448, 9.349], [8.738, 3.546, 5.648], [4.696, 0.54, 10.465], [0.667, 8.96, 8.372], [8.402, 4.015, 11.678], [0.606, 9.583, 9.81], [5.797, 2.752, 11.574], [8.855, 6.998, 17.965], [2.206, 4.54, 21.934], [9.204, 4.534, 21.94], [0.455, 0.398, 21.643], [0.46, 7.123, 23.036], [7.51, 8.393, 19.139], [1.509, 1.907, 18.818], [7.458, 5.649, 21.656], [8.316, 6.991, 15.908], [7.458, 0.4, 21.649], [5.709, 5.98, 23.467], [0.439, 3.12, 21.452], [3.956, 1.87, 23.035], [9.172, 9.491, 19.74], [2.205, 0.73, 23.452], [4.269, 8.218, 18.708], [5.703, 3.168, 23.42], [10.008, 0.561, 17.334], [2.215, 8.423, 23.399], [3.974, 8.372, 21.447], [0.451, 1.872, 23.034], [1.057, 9.029, 17.821], [3.965, 7.125, 23.035], [9.356, 4.866, 19.9], [9.21, 8.421, 23.412], [0.175, 0.774, 14.652], [2.211, 5.984, 23.458], [2.198, 3.17, 23.402], [5.71, 9.785, 21.931], [0.228, 9.858, 15.916], [9.206, 0.725, 23.46], [3.959, 0.4, 21.641], [5.715, 8.422, 23.41], [7.252, 1.64, 19.536], [5.274, 1.414, 16.785], [5.709, 4.534, 21.943], [1.917, 8.885, 15.279], [3.418, 3.147, 18.862], [1.829, 4.386, 19.646], [4.904, 6.421, 18.022], [5.701, 0.725, 23.458], [9.298, 1.718, 19.648], [2.198, 9.99, 19.875], [7.454, 1.871, 23.042], [6.915, 3.467, 18.969], [9.206, 9.784, 21.933], [2.789, 6.552, 17.516], [9.213, 5.978, 23.464], [3.964, 3.121, 21.454], [4.807, 1.612, 19.1], [3.962, 5.647, 21.65], [7.93, 5.036, 18.421], [6.202, 2.359, 15.377], [4.506, 4.771, 18.972], [7.874, 5.496, 14.255], [9.197, 3.168, 23.418], [7.452, 3.118, 21.457], [2.208, 9.789, 21.927], [9.411, 8.557, 15.31], [0.456, 5.646, 21.65], [4.104, 10.116, 19.285], [5.579, 10.196, 15.366], [10.562, 3.291, 19.206], [6.573, 6.644, 19.292], [9.429, 3.874, 17.59], [7.054, 1.065, 17.688], [2.872, 8.436, 16.947], [6.126, 9.896, 19.801], [0.454, 8.371, 21.45], [7.462, 7.125, 23.042], [0.336, 0.121, 19.054], [7.464, 8.37, 21.452], [5.42, 10.485, 13.527], [5.457, 4.516, 14.771], [3.047, 4.33, 13.357], [10.047, 5.992, 15.273], [6.621, 7.416, 12.39], [1.598, 2.477, 13.874], [3.252, 8.486, 12.005], [4.762, 8.938, 12.869], [3.83, 2.871, 16.945], [0.701, 7.531, 13.735], [8.68, 2.064, 15.869], [2.713, 6.89, 12.751], [3.812, 10.352, 17.325], [1.57, 9.378, 12.174], [4.678, 7.709, 16.12], [6.656, 5.692, 16.834], [0.741, 6.786, 19.187]]}, "run_times": ["melt and quench of 2 cells with the learned potential PET-MAD, 64 runs (161 atoms): 2,079 to 7,228 s each on 4 vCPUs (AMD EPYC, Intel Xeon).", "r²SCAN relaxation, 128 runs (161 atoms): 100 to 903 s each on 16 vCPUs (AMD EPYC, Intel Xeon).", "HSE06 single point, 4 runs (161 atoms): 386 to 603 s each on 16 vCPUs (AMD EPYC)."]}